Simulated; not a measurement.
{"formula": "Ba2PCl", "space_group": "R-3m", "property": "orbital make-up of the electronic states", "method": {"name": "r²SCAN+rVV10, with Löwdin's projections of the states", "program": "our DFT code", "known_error": "In our tests on 61 crystals, our DFT code and VASP agreed within 0.05 eV on a centre and 1 point on a share nine times in ten, but another choice of orbitals often changes a share by 10 to 60% of itself, and typically moves a centre by 0.1 eV, or by 0.3 for an early metal's d and 0.7 for a metal's p."}, "notes": ["Our DFT code projects the states on free atoms' orbitals, made orthogonal by Löwdin's method, and our own script averages over energy, so counts and shares are approximate.", "A shell's centre is the mean energy of the middle 80% of its filled states, over all its element's atoms, and its marks are the means around their 10% and 90% points. Its count includes its share of the bonds, so a formally empty shell has one too.", "Energies are from the valence-band top, and states are counted down to −17 eV. A shell may have gaps between its marks, so its centre is a mean and needn't be a level. Weight in a distant band can pull a mark far out, and the centre too.", "The shares of the highest filled and the lowest empty state are means over any states that are degenerate with them. Those within 0.3 eV can differ, since a flatter band nearby can outweigh that state.", "The rest of the states lies in shells that aren't named, such as most elements' outer s, or in no orbital, as between the atoms. Most metals' empty p shells aren't projected on, so their neighbours' counts and shares take in part of that weight.", "The empty d shell of Ba is projected on for the shares, and not for the counts.", "The d shell of Ba is wide enough to take in part of the neighbours' states, so its weight in the filled states can be too high.", "These states are calculated without spin–orbit coupling, which would split Ba 5p.", "The remaining notes are on the crystal's structure and ground state.", "The gap in r²SCAN+rVV10 is typically 20 to 30% too narrow, by our tests."], "structure": {"cell": {"a": 4.644, "c": 22.351}, "sites": [["Ba", "6c", 0, 0, 0.2579], ["P", "3a", 0, 0, 0], ["Cl", "3b", 0, 0, 0.5]], "relaxed_in": "r²SCAN+rVV10", "starting_structure": "a measured one from the Crystallography Open Database"}, "values": {"filled_shells": {"Ba 5p": {"electrons_per_atom": 6.0, "centre_eV": -12.73, "lower_mark_eV": -13.0, "upper_mark_eV": -12.5}, "P 3p": {"electrons_per_atom": 5.0, "centre_eV": -0.32, "lower_mark_eV": -1.0, "upper_mark_eV": -0.1}, "Cl 3p": {"electrons_per_atom": 5.8, "centre_eV": -4.59, "lower_mark_eV": -4.8, "upper_mark_eV": -4.5}}, "shares_within_0.3_eV_of_the_valence_band_top_percent": {"P 3p": 69, "Ba 5d": 25, "Cl 3p": 1, "the rest": 5}, "shares_within_0.3_eV_of_the_conduction_band_bottom_percent": {"Ba 5d": 95, "P 3p": 1, "Cl 3p": 1, "the rest": 3}, "shares_of_the_highest_filled_state_percent": {"P 3p": 72, "Ba 5d": 23, "Cl 3p": 2, "the rest": 3}, "shares_of_the_lowest_empty_state_percent": {"Ba 5d": 97, "the rest": 3}}, "ground_state": {"method": "r²SCAN+rVV10", "program": "our DFT code", "energy_above_hull_meV_per_atom": 0, "magnetic_order": "none"}, "notes_on_the_results": {"notes": ["The highest energy at which Ba 5p holds most of the states is −12.56 eV, and the next band begins 4.80 eV above that."]}, "run_times": {"this_property": ["Our DFT code, r²SCAN+rVV10 single point with density of states, 2 runs (4 atoms, 7×7×7 k-mesh, 14×14×14 k-mesh for the density of states): 9 to 10 s each on 16 vCPUs (AMD EPYC).", "Of these, the runs added for the analysis of the shells (methods run: r²SCAN+rVV10) used 2.4 vCPU-minutes.", "Of these, the runs added for the analysis of the band edges (methods run: r²SCAN+rVV10) used 2.7 vCPU-minutes.", "A calculation may also rest on runs that weren't added for it."]}}